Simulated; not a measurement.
{"formula": "Ba(AsF6)2", "space_group": "P-1", "property": "Bader charges", "method": {"name": "r²SCAN+rVV10, with Bader's analysis of the density", "program": "our DFT code", "known_error": "In our tests on over 100 crystals, our DFT code's and VASP's mean charges of an element differed by 0.01 e in the median, and by about 0.3 e at most, in perchlorates, where our DFT code's match a calculation with all the electrons."}, "notes": ["Sites are numbered by element in the order of the structure's list, and are given only where an element's atoms differ by 0.05 e or more.", "A Bader charge is not an oxidation state: in a salt it's usually smaller, and in an alloy it also counts how the atoms share the space.", "Our own script averages the atoms' charges, and gives any maximum of the density on a bond between two like atoms of a non-metal or metalloid to those atoms.", "The remaining notes are on the crystal's structure and ground state.", "The gap of a halide in r²SCAN+rVV10 is typically 25 to 35% too narrow, by our tests."], "values": {"mean_charges_e": {"Ba": 1.8, "As": 3.26, "F": -0.69}, "charges_of_unlike_sites_e": {"F1": -0.73, "F2": -0.69, "F3": -0.65, "F4": -0.66, "F5": -0.7, "F6": -0.73}, "mean_basin_volumes_Å3": {"Ba": 22.8, "As": 5.1, "F": 13.5}}, "structure": {"cell": {"a": 4.813, "b": 4.819, "c": 8.67, "alpha": 101.64, "beta": 92.55, "gamma": 96.72}, "sites": [["Ba", "1a", 0, 0, 0], ["As", "2i", 0.3964, 0.3121, 0.7236], ["F", "2i", 0.1362, 0.4622, 0.8466], ["F", "2i", 0.178, 0.9894, 0.6974], ["F", "2i", 0.2463, 0.4035, 0.5648], ["F", "2i", 0.34, 0.8387, 0.3708], ["F", "2i", 0.3947, 0.3582, 0.2182], ["F", "2i", 0.4702, 0.7791, 0.0974]], "relaxed_in": "r²SCAN+rVV10", "starting_structure": "a calculated one from the Open Quantum Materials Database"}, "ground_state": {"method": "r²SCAN+rVV10", "program": "our DFT code", "energy_above_hull_meV_per_atom": 0, "magnetic_order": "none"}, "notes_on_the_results": {"notes": ["The remaining notes are on the crystal's structure and ground state.", "The crystal's relaxation began in space group P1 with 15 atoms in the primitive cell, and ended within 0.03 Å of the higher symmetry of space group P-1."]}, "run_times": {"this_property": ["Our DFT code, r²SCAN+rVV10 single point with Bader charges (15 atoms, 216 k-points): 15 s on 16 vCPUs (AMD EPYC)."]}}